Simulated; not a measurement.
{"material": "amorphous Ga₂₃Se₇₀Te₇", "nominal_atomic_percent": {"Ga": 23.0, "Se": 70.0, "Te": 7.0}, "how_its_cells_were_made": "A learned potential (a NEP) cooled 6 melts of about 100 atoms (starting temperature 1200 K) at 0.7 K/ps, under 0.3 GPa, and another, PET-MAD, annealed them. VASP, in r²SCAN+rVV10 without spin, then relaxed each glass's atoms and volume at 0 K. The melts were cooled under a load, which was chosen to bring six trial glasses near their measured densities. So fast a quench leaves more disorder than a real glass has, and the composition may really crystallise or unmix.", "cell": "Number 6 of 6. One cell's values scatter about the glass's.", "atoms_in_the_cell": {"Ga": 24, "Se": 72, "Te": 7}, "structure": {"method": "A learned potential's quench, last relaxed in r²SCAN+rVV10 by our DFT code.", "cubic_cell_side_angstrom": 14.293, "positions_angstrom": {"Ga": [[10.54, 11.16, 8.56], [11.61, 1.45, 7.23], [2.74, 5.29, 7.0], [6.94, 7.16, 8.66], [13.88, 13.49, 9.33], [0.53, 0.06, 5.52], [8.0, 1.81, 12.57], [1.53, 5.37, 10.37], [9.8, 12.91, 12.81], [6.79, 2.13, 1.68], [0.03, 5.75, 5.51], [8.53, 4.41, 10.54], [12.19, 2.63, 4.42], [8.21, 4.2, 6.55], [3.76, 11.71, 13.08], [10.8, 9.32, 12.24], [7.06, 11.32, 8.51], [0.91, 8.13, 7.88], [1.9, 10.55, 10.6], [13.85, 0.33, 2.4], [0.35, 10.93, 7.88], [1.07, 13.16, 12.67], [8.53, 0.04, 8.66], [8.94, 1.75, 4.71]], "Se": [[9.32, 7.32, 0.42], [4.43, 11.87, 1.14], [14.05, 0.95, 7.67], [6.79, 13.29, 9.87], [5.39, 10.38, 11.95], [2.31, 6.07, 4.82], [5.69, 7.23, 6.58], [12.68, 8.6, 13.61], [10.02, 8.95, 7.89], [11.38, 5.81, 12.35], [3.24, 13.76, 12.0], [5.28, 3.87, 2.5], [2.73, 6.88, 8.8], [2.76, 13.53, 5.91], [0.31, 1.99, 4.05], [8.84, 4.1, 4.26], [6.39, 14.21, 12.99], [7.07, 2.55, 10.51], [3.53, 14.27, 3.78], [1.41, 9.71, 6.18], [3.03, 3.55, 10.89], [0.77, 9.41, 2.06], [10.66, 0.86, 9.3], [11.66, 3.7, 6.48], [12.56, 12.16, 7.66], [4.58, 3.86, 7.73], [5.69, 9.85, 1.42], [11.21, 7.48, 10.69], [13.14, 7.02, 7.25], [5.13, 0.95, 0.39], [10.83, 3.88, 11.16], [7.42, 6.89, 1.64], [5.13, 10.48, 7.32], [8.88, 5.62, 8.35], [12.87, 5.93, 3.59], [5.66, 6.31, 10.49], [11.89, 1.02, 1.21], [12.8, 9.36, 1.57], [1.77, 3.83, 0.16], [5.84, 4.93, 5.92], [0.71, 3.97, 7.14], [0.26, 5.55, 13.87], [1.26, 6.86, 12.2], [10.77, 11.42, 11.0], [7.77, 1.81, 6.93], [0.53, 2.12, 13.46], [11.01, 0.48, 5.02], [3.67, 6.77, 0.74], [10.95, 6.83, 4.58], [7.63, 0.45, 3.17], [11.71, 12.24, 14.2], [7.67, 12.29, 13.74], [7.75, 9.07, 4.92], [8.18, 3.36, 0.16], [9.49, 10.28, 2.08], [3.59, 1.67, 6.96], [9.6, 10.47, 4.42], [1.45, 10.76, 12.96], [1.34, 14.08, 0.77], [1.27, 2.06, 11.12], [13.89, 4.6, 9.14], [8.69, 9.21, 13.42], [8.05, 9.21, 9.5], [1.82, 12.5, 9.05], [13.38, 13.95, 11.6], [3.99, 9.43, 10.32], [8.9, 12.34, 7.19], [14.25, 9.37, 9.77], [13.82, 12.67, 3.93], [10.15, 0.89, 12.55], [11.71, 3.19, 2.16], [7.58, 6.19, 11.85]], "Te": [[5.54, 1.1, 5.2], [12.05, 8.87, 5.69], [5.85, 10.77, 4.89], [1.83, 11.83, 2.57], [10.48, 12.7, 2.03], [5.79, 5.14, 0.35], [4.21, 8.23, 2.73]]}}, "density": {"method": "The volume that VASP's r²SCAN+rVV10 gave after the learned potential's quench.", "known_error": "It was about 4% under the measured density in 32 chalcogenide glasses and films.", "g_per_cm3": 4.69}, "thermal_conductivity": {"method": "Calculated by the harmonic theory of Allen and Feldman, in r²SCAN+rVV10 without spin, by our plane-wave PAW DFT code. That relaxed the cell's atoms again at its volume, to 0.003 eV/Å, and found its force constants by perturbation theory, at 420 eV and Γ. They were interpolated to 4×4×4 wavevectors. The long-ranged forces of the Born charges are left out in this cell, where the filled and empty levels at that k-point, which may be a defect's, lie within 0.5 eV, and the levels there are smeared by 0.05 eV. A mode's diffusivity sums its couplings to the others by the heat flux, and we gave that sum's delta function a Gaussian's standard deviation of 0.37 meV, which is four spacings of the lower half of the modes. The modes have Bose–Einstein statistics, and the structure is frozen at every temperature. Anharmonicity, the long free paths of sound waves, any electrons' heat and a film's interfaces are left out.", "known_error": "It usually reads low, and it failed its check on changes. For about 35 chalcogenide glasses and films at room temperature, it gave a median of about 0.75 of the measured value, and 0.6 to 1.15 for eight in ten. Most bulk selenides read about 0.7, as did Ge₂Sb₂Te₅, the best-measured film, while one laboratory's films and two Te-rich glasses mostly read high. It followed the changes among bulk Ge–Ga–Se glasses, but among like tellurides it did worse than assuming none. Other temperatures are unchecked, and many such glasses soften or crystallise below 600 K.", "at_300_k_w_per_m_k": 0.151, "along_x_y_and_z_at_300_k_w_per_m_k": [0.141, 0.17, 0.141], "by_temperature_w_per_m_k": {"100 K": 0.136, "150 K": 0.144, "200 K": 0.148, "250 K": 0.15, "300 K": 0.151, "400 K": 0.152, "500 K": 0.152, "600 K": 0.152}}, "run_times": ["r²SCAN+rVV10 relaxation, perturbation theory and Allen–Feldman sums in our DFT code (103 atoms): 3,977 s on 16 vCPUs (AMD EPYC)."]}